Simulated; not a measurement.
{"formula": "Ta3W2Mo", "space_group": "P4/mmm", "property": "relaxed structure and formation energy", "method": {"name": "r²SCAN", "program": "dft", "known_error": "On alloys and other crystals with few anions or none in our tests, it missed measured formation enthalpies by 0.05 eV per atom and volumes by 1.5% on average. Its competing phases and elements may have used any of our builds. Put on one zero, their energies agreed within 0.13 meV per atom in nine of ten, but about one magnetic run in fifty ended in another state."}, "notes": ["A learned potential took the relaxation's first steps, and DFT finished it. No distortion of lower symmetry was looked for, except any that an order of spins or orbitals brings, so the crystal may be unstable against one.", "The values with spin–orbit coupling rest on a further run, with no atom moved. All the others leave it out.", "The hull is built from a list of measured and predicted phases of these elements, in the same method. Most of those were relaxed by a learned potential and then loosely by DFT, which in a few left the potential's cell as it was.", "In our tests the cohesive energies of 22 transition metals missed by 0.4 eV per atom on average, and a compound carries its elements' errors in proportion.", "The states at the Fermi level are averaged over about 0.1 eV.", "A label such as Ta1 counts that element's sites, in the structure's order.", "The formation energy is relative to bcc Ta, bcc W and bcc Mo."], "caution": "Some of these results are doubtful; see the notes after them.", "structure": {"cell": {"a": 3.223, "c": 9.67}, "sites": [["Ta", "1a", 0, 0, 0], ["Ta", "2g", 0, 0, 0.3344], ["W", "2h", 0.5, 0.5, 0.1667], ["Mo", "1d", 0.5, 0.5, 0.5]], "relaxed_in": "r²SCAN", "before_relaxation": {"source": "a calculated one from the Alexandria database", "space_group": "P4/mmm", "cell": {"a": 3.239, "c": 9.703}, "sites": [["Ta", "1a", 0, 0, 0], ["Ta", "2g", 0, 0, 0.3343], ["W", "2h", 0.5, 0.5, 0.167], ["Mo", "1d", 0.5, 0.5, 0.5]]}}, "values": {"formation_energy_eV_per_atom": -0.133, "energy_above_hull_meV_per_atom": 9, "cohesive_energy_eV_per_atom": 7.71, "band_gap_eV": 0.0, "states_at_fermi_level_per_eV_per_atom": 0.72, "unenhanced_sommerfeld_coefficient_mJ_per_K2_per_mol_of_atoms": 1.69, "density_g_per_cm3": 16.64, "volume_Å3_per_atom": 16.74, "magnetic_order": "none", "formation_energy_with_spin_orbit_eV_per_atom": -0.135, "band_gap_with_spin_orbit_eV": 0.0, "states_at_fermi_level_with_spin_orbit_per_eV_per_atom": 0.74, "dimensions_of_bonding": 3, "is_polar": false, "nearest_neighbours_Å": {"Ta–Mo": 2.79, "Ta–W": 2.79}, "neighbours": {"Ta1": "8 W at 2.79 Å and 6 Ta (4 at 3.22 and 2 at 3.23 Å)", "Ta2": "4 Mo at 2.79 Å, 4 W at 2.80 Å and 6 Ta (1 at 3.20, 4 at 3.22 and 1 at 3.23 Å)", "W": "8 Ta (4 at 2.79 and 4 at 2.80 Å), 5 W at 3.22 Å and 1 Mo at 3.22 Å", "Mo": "8 Ta at 2.79 Å, 4 Mo at 3.22 Å and 2 W at 3.22 Å"}, "lowest_mixture_of_other_formulas": [{"formula": "Ta4W4Mo", "space_group": "P-3m1", "share_of_atoms": 0.667, "formation_energy_eV_per_atom": -0.137, "structure_is_from": "our own calculations"}, {"formula": "Ta3WMo", "space_group": "C2/m", "share_of_atoms": 0.185, "formation_energy_eV_per_atom": -0.139, "structure_is_from": "Alexandria"}, {"formula": "Ta5Mo3", "space_group": "P4/mmm", "share_of_atoms": 0.148, "formation_energy_eV_per_atom": -0.17, "structure_is_from": "OQMD"}], "energy_above_that_mixture_meV_per_atom": 9}, "notes_on_the_results": {"notes": ["Another structure of this formula, one from Alexandria in space group Cmmm, lies 2 meV per atom above the crystal, which counts as a tie, and has nearly the same volume.", "No lower state came from starting with parallel or opposed spins."]}, "run_times": {"relaxation_and_ground_state": ["The learned potential PET-MAD, first guess at the structure, which DFT may not use (6 atoms): 11 s on 4 vCPUs (AMD EPYC).", "r²SCAN single point, 12 runs: from 6 s (6 atoms, 324 k-points, light settings) to 23 s (12 atoms, 200 k-points, spin-polarised, light settings) on 4 vCPUs (AMD EPYC), summing to 2.3 min.", "r²SCAN relaxation (6 atoms, 384 k-points, 6 steps): 14 s on 4 vCPUs (AMD EPYC).", "r²SCAN relaxation (6 atoms, 864 k-points, 3 steps): 7 s on 16 vCPUs (AMD EPYC).", "r²SCAN single point with band energies (6 atoms, 432 k-points, bands at 211 k-points): 17 s on 4 vCPUs (AMD EPYC).", "r²SCAN single point with density of states (6 atoms, 243 k-points, 1,944-point k-mesh for the density of states): 10 s on 4 vCPUs (AMD EPYC).", "r²SCAN+SOC single point with density of states (6 atoms, 243 k-points, 1,944-point k-mesh for the density of states): 11 s on 16 vCPUs (AMD EPYC).", "Together these used 18 vCPU-minutes."]}}